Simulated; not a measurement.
{"material": "amorphous Sb₅₃Te₄₇", "family": "selector and phase-change alloys", "design": {"base": "Sb", "second": "Te", "second_percent": 47, "third": null, "third_percent": 0, "fourth": null, "fourth_percent": 0}, "nominal_atomic_percent": {"Sb": 53.0, "Te": 47.0}, "method": "One cell of this glass, which learned potentials quenched from the melt and DFT then relaxed. One cell's values scatter about the glass's. The melts were cooled under a load, which was chosen to bring six trial glasses near their measured densities. So fast a quench leaves more disorder than a real glass has, and the composition may really crystallise or unmix. VASP then calculated the cells in r²SCAN+rVV10 at one k-point, without spin. A cell counts as relaxed if no force is over 0.15 eV/Å. A learned potential proposes how the ions follow a strain or a field, and directions in which it slides are pinned. That can leave one cell's modulus a fifth too high. The moduli are Voigt's averages, an upper bound. Neighbours are counted within 0.4 Å of the sum of their covalent radii but not across four-membered rings, and their means are over the atoms. The mean bond length averages each kind of bond's median. The formation energy is from the elements' crystals and molecules, whose runs had their own cutoff and k-meshes, with no correction. The electrons' responses are plain r²SCAN's. The spectrum is of independent electrons on a finer mesh, with the empty bands raised by HSE06's shift. Tauc's line is fitted where α is 100,000 to 400,000 per cm. The index is at 1550 nm, from that spectrum alone. The index leaves out the defects' absorption, below the Tauc gap or under 0.25 eV in r²SCAN. A nearly gapless cell's index can be a fifth from the others'.", "check_against_measurements": {"summary": "Against measurements on chalcogenide films and glasses, this method's mean error, and its root-mean-square error in a change, were: density 3% low and 4% (32 cases, and 1 with no value); Young's modulus 14% low and 20% (32 cases); index 7% high and 11% (18 cases); dielectric constant κ 4% high and 24% (8 cases, and 2 with no value); Tauc gap 22% low and 29% (27 cases). Over amorphous materials of all sorts, they were 1% high and 2% for 50 bond lengths, and 1% high and 13% for 53 coordination numbers. Between like materials the Tauc gap did no better than predicting no change. There were too few cases to judge dielectric constant κ. No formation energy or thermal conductivity was compared.", "properties": {"density": {"bar": "met", "least_change_taken_as_resolved": "10%"}, "Young's modulus": {"bar": "missed, with an error in a change of 20%, against a bar of 13% and 44% for predicting no change", "least_change_taken_as_resolved": "22%"}, "refractive index": {"bar": "missed, with an error in a change of 11%, against a bar of 3.5% and 22% for predicting no change", "least_change_taken_as_resolved": "13%"}, "mean bond length": {"bar": "missed, with an error in a change of 2.7% among films, against a bar of 2% and 22% for predicting no change", "least_change_taken_as_resolved": "4%"}, "mean coordination number": {"bar": "missed, with an error in a change of 13% (15% among films), against a bar of 10% and 69% for predicting no change", "least_change_taken_as_resolved": "17%"}}, "failed": {"Tauc gap, between like materials": "an error in a change of 29%, against a bar of 9% and 24% for predicting no change"}}, "atoms_in_the_cell": {"Sb": 52, "Te": 46}, "density_g_per_cm3": 5.926, "youngs_modulus_gpa": 20.002, "mean_coordination": 2.796, "mean_bond_length_angstrom": 2.909, "formation_energy_ev_per_atom": 0.036, "refractive_index": 5.502, "tauc_gap_ev": 0.334, "bulk_modulus_gpa": 16.731, "shear_modulus_gpa": 7.688, "hse06_gap_between_levels_at_gamma_ev": 0.566, "failures": ["It gave no response to a field. Its gap in r²SCAN is under 0.25 eV, which is too narrow for a finite field."], "structure_from_the_learned_potential": {"cubic_cell_side_angstrom": 14.793, "positions_angstrom": {"Sb": [[5.702, 10.691, 13.226], [2.504, 13.861, 10.829], [8.876, 14.255, 14.44], [13.717, 0.076, 10.564], [10.481, 5.466, 1.302], [13.854, 12.009, 3.855], [5.878, 7.764, 6.5], [0.991, 2.73, 13.126], [3.046, 3.64, 5.398], [5.017, 1.674, 11.482], [4.793, 7.992, 13.727], [10.536, 9.641, 9.318], [12.156, 11.987, 9.727], [12.168, 10.954, 1.41], [8.256, 9.517, 11.083], [3.313, 10.544, 2.209], [6.277, 5.614, 10.912], [7.421, 6.918, 13.496], [12.388, 4.301, 11.268], [11.227, 13.803, 1.581], [13.268, 6.449, 1.666], [6.166, 13.792, 8.832], [7.578, 4.589, 6.629], [8.972, 2.319, 13.735], [11.024, 13.921, 5.765], [12.422, 7.563, 4.185], [11.741, 3.361, 4.771], [6.569, 9.947, 8.646], [10.107, 10.03, 14.183], [11.625, 1.63, 12.146], [8.908, 6.726, 10.079], [14.021, 4.021, 3.025], [6.907, 13.611, 5.973], [12.954, 4.316, 7.277], [6.763, 13.798, 1.572], [4.48, 11.187, 4.982], [8.709, 12.674, 12.01], [9.903, 1.3, 8.885], [3.493, 3.033, 2.587], [12.342, 7.763, 10.566], [14.117, 10.473, 13.312], [3.155, 11.591, 14.246], [0.943, 8.767, 2.048], [2.829, 6.833, 3.133], [8.445, 11.181, 6.824], [10.594, 9.723, 3.545], [6.39, 2.732, 0.337], [1.943, 6.658, 11.326], [2.771, 14.688, 6.83], [4.256, 11.692, 8.341], [2.818, 13.894, 2.726], [0.348, 8.127, 7.758]], "Te": [[1.349, 5.679, 8.71], [11.658, 12.386, 12.575], [8.784, 7.172, 7.185], [4.754, 1.045, 4.811], [7.583, 2.755, 11.093], [7.044, 5.353, 0.999], [3.23, 8.869, 6.01], [0.609, 12.591, 1.366], [12.991, 0.061, 3.914], [4.809, 1.505, 8.637], [1.616, 12.569, 5.231], [14.556, 9.583, 10.436], [1.28, 1.374, 2.164], [12.486, 0.922, 7.789], [12.466, 7.205, 7.431], [3.419, 4.342, 12.113], [9.23, 8.151, 1.496], [7.06, 9.796, 4.662], [5.962, 13.758, 11.922], [0.553, 13.873, 12.834], [0.618, 5.418, 5.051], [8.431, 1.226, 6.382], [5.077, 8.334, 1.966], [2.368, 5.114, 0.983], [4.502, 7.967, 10.634], [5.24, 5.125, 8.149], [0.972, 1.948, 6.288], [9.523, 13.078, 9.168], [1.701, 8.85, 13.882], [7.724, 2.078, 2.735], [9.276, 12.981, 3.471], [10.401, 4.172, 8.663], [0.793, 13.305, 8.666], [0.651, 2.318, 10.344], [13.075, 1.529, 14.498], [5.988, 5.581, 4.473], [3.174, 11.1, 10.96], [12.322, 8.258, 13.525], [7.201, 11.027, 0.845], [10.028, 5.536, 4.18], [14.752, 9.262, 4.719], [14.351, 5.177, 13.241], [10.194, 5.4, 12.747], [4.317, 14.338, 0.074], [12.27, 11.424, 6.368], [10.423, 2.248, 1.633]]}}, "structure_relaxed_by_dft": {"cubic_cell_side_angstrom": 15.064, "positions_angstrom": {"Sb": [[5.967, 10.846, 13.604], [2.62, 14.109, 11.027], [9.168, 14.619, 14.633], [13.956, 14.9, 10.686], [10.603, 5.62, 1.564], [14.254, 12.256, 3.92], [5.719, 8.029, 6.397], [0.858, 2.346, 13.558], [3.459, 3.966, 5.52], [5.526, 1.702, 11.873], [4.843, 8.207, 14.032], [10.668, 9.666, 9.335], [12.229, 12.004, 9.926], [12.439, 11.148, 1.471], [8.352, 9.637, 11.066], [3.212, 10.774, 2.104], [6.209, 5.663, 11.259], [7.417, 6.974, 13.594], [12.661, 4.312, 11.832], [11.481, 13.982, 1.519], [13.441, 6.511, 1.783], [6.455, 14.146, 9.11], [7.191, 4.661, 6.802], [9.379, 2.609, 13.969], [11.395, 14.433, 5.654], [12.567, 7.758, 4.28], [11.961, 3.434, 4.925], [6.698, 10.074, 8.661], [10.465, 10.242, 14.526], [11.837, 1.609, 12.727], [8.742, 6.875, 10.283], [14.286, 4.291, 3.377], [7.036, 13.965, 6.239], [13.111, 4.066, 7.534], [7.068, 14.036, 1.55], [4.205, 11.594, 4.915], [8.947, 12.793, 12.435], [10.22, 1.307, 9.088], [3.946, 3.443, 2.25], [12.441, 7.696, 10.526], [14.477, 10.345, 13.133], [3.4, 11.852, 14.437], [0.865, 8.903, 1.949], [2.885, 7.01, 2.915], [8.518, 11.491, 6.881], [10.797, 9.941, 3.562], [6.22, 2.742, 0.33], [1.909, 6.44, 11.72], [3.044, 0.188, 6.912], [4.57, 12.022, 8.581], [2.913, 14.435, 2.649], [0.385, 7.644, 7.664]], "Te": [[1.164, 5.427, 9.176], [11.901, 12.47, 12.784], [8.537, 7.166, 7.47], [4.926, 1.416, 5.025], [7.961, 2.867, 11.203], [7.106, 5.365, 0.852], [3.123, 9.156, 5.748], [0.849, 12.89, 1.459], [13.377, 0.092, 3.751], [4.912, 1.467, 9.016], [1.62, 13.044, 5.395], [14.671, 9.502, 10.32], [1.626, 1.827, 2.131], [12.83, 0.92, 7.9], [12.666, 7.096, 7.606], [3.438, 4.091, 12.256], [9.395, 8.364, 1.596], [6.986, 10.073, 4.763], [6.234, 14.032, 12.228], [0.603, 14.073, 12.979], [0.738, 5.734, 5.342], [8.679, 1.222, 6.675], [5.131, 8.563, 1.997], [2.763, 5.387, 0.597], [4.416, 7.949, 10.952], [4.62, 5.158, 7.97], [1.357, 2.394, 6.676], [9.654, 13.228, 9.435], [1.664, 8.84, 14.017], [7.785, 2.089, 2.652], [9.484, 13.424, 3.465], [10.574, 4.15, 8.761], [0.81, 13.777, 8.863], [0.152, 2.376, 10.774], [13.44, 1.489, 15.004], [6.211, 5.838, 4.423], [3.265, 11.342, 11.04], [12.491, 8.385, 13.666], [7.326, 11.211, 1.003], [10.201, 5.577, 4.486], [14.936, 9.445, 4.684], [14.692, 5.003, 13.704], [10.489, 5.361, 13.42], [4.423, 14.485, 0.066], [12.546, 11.947, 6.381], [10.417, 2.376, 1.704]]}}, "run_times": ["melt and quench on a learned NEP in LAMMPS, and an anneal on PET-MAD-S 1.6, 6 runs (98 to 102 atoms): 851 to 1,510 s each on 4 vCPUs (AMD EPYC, Intel Xeon).", "r²SCAN+rVV10 relaxation in VASP, 5 runs (98 to 102 atoms): 993 to 1,884 s each on 16 vCPUs (AMD EPYC, Intel Xeon).", "r²SCAN response to a field in VASP, with no result, 3 runs: 64 to 14,322 s each on 16 vCPUs (AMD EPYC).", "r²SCAN+rVV10 elastic constants in VASP, 5 runs (98 to 102 atoms): 784 to 2,168 s each on 16 vCPUs (AMD EPYC).", "HSE06 levels in VASP, 4 runs (98 to 102 atoms): 139 to 231 s each on 16 vCPUs (AMD EPYC).", "r²SCAN optical spectrum in VASP, 4 runs (98 to 102 atoms): 419 to 632 s each on 16 vCPUs (AMD EPYC, Intel Xeon).", "r²SCAN response to a field in VASP (102 atoms): 4,395 s on 16 vCPUs (AMD EPYC).", "r²SCAN+rVV10 force constants in VASP (102 atoms): 818 s on 16 vCPUs (AMD EPYC)."]}